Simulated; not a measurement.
{"formula": "K2ZnSnTe4", "space_group": "I-42m", "property": "refractive index and optical absorption", "method": {"name": "r²SCAN+rVV10 by independent particles, moved to HSE06's gap, without excitons, local fields, phonons or spin–orbit coupling", "program": "dft", "known_error": "In our tests on 54 crystals with direct gaps over 1.2 eV, it missed the refractive index measured below the gap by 3% on average, while Abbe numbers were about a quarter too high, and absorption near the edge was often only half the measured."}, "notes": ["If p, d or f levels of Te form a band edge, spin–orbit coupling mixes them, which can brighten a weak or forbidden transition, though not one that parity forbids, and can shrink the spread between polarisations.", "The onsets share the error of HSE06's gap. In our tests on 150 semiconductors to which it gave 1 to 4 eV, HSE06 missed the measured gap by 0.3 eV on average, and was up to about 1 eV too narrow in ionic ones.", "Coordinates of k are in the reciprocal axes of the conventional cell.", "The remaining notes are on the crystal's structure and ground state.", "Without spin–orbit coupling, a narrow gap in r²SCAN+rVV10 of a compound of Sb, Te, Hg or Tl can be too wide as well as too narrow.", "With spin–orbit coupling a gap in r²SCAN+rVV10 is usually too narrow, so it needn't be nearer the real one than the gap without."], "caution": "Some of these results are doubtful; see the notes after them.", "values": {"refractive_index_at_long_wavelengths": 2.72, "electronic_permittivity": 7.37, "refractive_index_at_589_nm": 3.32, "refractive_index_at_589_nm_by_polarisation": {"across c": 3.14, "along c": 3.65}, "birefringence_at_long_wavelengths": 0.379, "birefringence_at_589_nm": 0.507, "abbe_number": null, "onset_of_direct_absorption_at_1_per_μm_eV": 2.15, "onset_above_band_gap_eV": 0.86, "onset_of_direct_absorption_at_10_per_μm_eV": 2.36, "direct_absorption_at_589_nm_per_μm": 0.61, "efficiency_of_an_ideal_solar_cell_0.5_μm_thick_by_direct_absorption_percent": 11.1}, "structure": {"cell": {"a": 8.568, "c": 7.097}, "sites": [["K", "4c", 0, 0.5, 0], ["Zn", "2a", 0, 0, 0], ["Sn", "2b", 0, 0, 0.5], ["Te", "8i", 0.1721, 0.1721, 0.2429]], "relaxed_in": "r²SCAN+rVV10", "starting_structure": "a calculated one, made by putting other elements into a structure from the Materials Project or the Crystallography Open Database and relaxing it with the learned potential PET-OMat"}, "ground_state": {"method": "r²SCAN+rVV10", "program": "dft", "energy_above_hull_meV_per_atom": 0, "magnetic_order": "none"}, "notes_on_the_results": {"notes": ["Every transition is moved up by 0.46 eV, which makes the least direct gap 1.60 eV, as in HSE06. The band gap in HSE06 is 1.28 eV, and without phonons nothing is absorbed between the two.", "The transition across r²SCAN+rVV10's least direct gap, at the zone-boundary point k = (1, 0, 0), is forbidden or nearly so: its Kane energy 2|p|²/m is under 0.01 eV. The first transition at that point whose mean Kane energy is 1 eV or more lies 1.58 eV higher.", "Direct absorption that is under 1 per μm, but can still matter in a thick piece, begins at the least direct gap of 1.60 eV.", "Some polarisation reaches 1 per μm at 2.12 eV, and at 2.24 eV all of them do, a spread of 0.12 eV. By axis, it is first reached at 2.12 eV across c and 2.24 eV along c.", "Up to 9 eV, the mean ε₂, smoothed by 0.1 eV, has peaks of 9.0 at 2.9 eV, 12 at 4.4 eV and 9.8 at 6.0 eV.", "Light of 589 nm lies above the direct gap, so the index there is the real part of a complex one, which we haven't tested and which can change fast with the wavelength. The mean index rises by 0.3723 from 656 to 486 nm, for an Abbe number of 6.3, which doesn't count, since the crystal absorbs at or near those wavelengths.", "Sunlight (AM1.5G) offers 36.3 mA/cm² above the band gap of 1.28 eV, of which a film 500 nm thick on a mirror, with no reflection at its front, absorbs 12.6 by direct transitions. With only the radiative loss of a perfect absorber with that gap, a film's efficiency would be 11.1%. With so indirect a gap a real film also absorbs with a phonon's help, as silicon does, and could be far more efficient.", "Spin–orbit coupling, which is left out, narrows the band gap by 0.16 eV, but hardly changes the least direct one."]}, "run_times": {"this_property": ["HSE06 single point with band energies, 2 runs (8 atoms, 4×4×4 k-mesh, bands at 1 k-point): 10 to 34 s each on 16 vCPUs.", "r²SCAN+rVV10 single point with independent-particle optics (8 atoms, 5×5×5 k-mesh, 100 bands, k·p interpolation between the k-points): 68 s on 4 vCPUs (Intel Xeon).", "r²SCAN+rVV10 single point with independent-particle optics (8 atoms, 5×5×5 k-mesh, 1 k-point for the optics, 14 empty bands): 38 s on 4 vCPUs (Intel Xeon).", "Together these used 19 vCPU-minutes."]}}